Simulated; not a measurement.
{"formula": "PdS2", "space_group": "Pbca", "property": "lattice thermal conductivity", "of": {"temperature_K": 600}, "method": {"name": "the phonons' Boltzmann equation with three-phonon, four-phonon and isotope scattering but none by electrons, and wave-like tunnelling between branches, on forces from r²SCAN+rVV10", "program": "The DFT code, phono3py 4.13 and FourPhonon 1.3, with our own scripts for the force constants", "known_error": "In our test of r²SCAN+rVV10 near 300 K on 14 crystals of layers or chains, and none of molecules, it was typically a factor of 1.4 from the measured value, and mostly too high. None of those was a metal or a magnet, or held hydrogen."}, "notes": ["The conductivity is a mean over directions, for the perfect lattice as it is at 0 K, whether or not that survives to this temperature.", "The force constants were fitted to the forces in 118 randomly displaced supercells, without the long-range forces of Born charges, for which the crystal's gap in r²SCAN+rVV10 is too narrow.", "Across weak bonds the value is the least sure: in three layered crystals, other random supercells moved it by 11 to 24%, and the ratio of the best direction to the worst by up to 37%.", "The strongest bonds set the cubic forces' share, which says little of a loosely held atom.", "The carriers' medians are weighted by the heat that each mode carries, and that of the free path needn't be the product of the other two. These medians follow whichever modes still carry the heat, so more scattering can raise them.", "The carriers' speed along a direction is only its part that way, and the figures that name no direction are of the mean.", "Branches are counted from the lowest at each wavevector.", "The phonons' mesh has 693 wavevectors, and a listed mode's share of the heat is that of all its equivalent wavevectors together. The modes nearest Γ also stand for the longer waves that the mesh misses, so their shares, and those of the lowest frequencies, depend on the mesh. The four-phonon rates are sampled at random, so the lifetime and share of a mode that is scattered mostly that way can be far off.", "Tunnelling between branches is in the conductivity, and is left out of the shares of the heat and of the medians. Tunnelling isn't calculated again for any figure in grains, with one isotope or without four-phonon scattering.", "The grains' walls are taken to scatter every phonon.", "As calculated, the crystal has no gap, or one of under 0.1 eV. Heat that electrons carry, which is most of a good metal's, is left out, and so is their scattering of phonons.", "The heat capacity and the diffusivity too are the vibrations' alone.", "Wavevectors q are in the reciprocal axes of the conventional cell."], "caution": "The crystal's structure or ground state is in some doubt; see the notes after the results.", "values": {"conductivity_W_per_m_K": 10, "conductivity_by_axis_W_per_m_K": {"a": 13, "b": 15, "c": 1.4}, "isotopically_pure_conductivity_W_per_m_K": 10, "conductivity_in_100_nm_grains_W_per_m_K": 6.5, "lattice_thermal_diffusivity_mm2_per_s": 4.8, "isochoric_heat_capacity_MJ_per_m3_K": 2.1, "heat_carriers": {"median_free_path_nm": 40, "median_speed_km_per_s": 3.3, "median_lifetime_ps": 12, "percent_of_heat_capacity_that_carries_half_the_heat": 2.1}, "heat_carriers_along_the_best_direction": {"median_speed_km_per_s": 2.9, "median_lifetime_ps": 11, "percent_of_heat_capacity_that_carries_half_the_heat": 1.3}, "heat_carriers_along_the_worst_direction": {"median_speed_km_per_s": 1.3, "median_lifetime_ps": 28, "percent_of_heat_capacity_that_carries_half_the_heat": 0.27}, "frequency_below_which_heat_is_carried_cm-1": {"50%": 57, "90%": 126}, "percent_of_heat_by_frequency_cm-1": {"0 to 40": 24, "40 to 60": 30, "60 to 80": 13, "80 to 100": 11, "100 to 120": 10, "120 to 140": 4, "140 to 160": 3, "over 160": 5}, "percent_of_heat_by_branch": {"1": 11, "2": 17, "3": 9, "4": 19, "5": 14, "6": 9, "7 to 36": 22}, "modes_that_carry_the_most_heat": [{"branch": 4, "at": "q = (1/11, 0, 1/7)", "equivalent_wavevectors": 4, "frequency_cm-1": 36, "speed_km_per_s": 5.6, "lifetime_ps": 48, "percent_of_heat": 2.6}, {"branch": 4, "at": "q = (1/11, 1/9, 1/7)", "equivalent_wavevectors": 8, "frequency_cm-1": 54, "speed_km_per_s": 5.9, "lifetime_ps": 23, "percent_of_heat": 2.5}, {"branch": 4, "at": "q = (1/11, 0, 0)", "equivalent_wavevectors": 2, "frequency_cm-1": 34, "speed_km_per_s": 6.0, "lifetime_ps": 69, "percent_of_heat": 2.2}, {"branch": 5, "at": "q = (1/11, 1/9, 2/7)", "equivalent_wavevectors": 8, "frequency_cm-1": 56, "speed_km_per_s": 5.5, "lifetime_ps": 26, "percent_of_heat": 2.0}, {"branch": 2, "at": "q = (0, 1/9, 1/7)", "equivalent_wavevectors": 4, "frequency_cm-1": 25, "speed_km_per_s": 3.5, "lifetime_ps": 80, "percent_of_heat": 1.7}, {"branch": 4, "at": "q = (1/11, 1/9, 0)", "equivalent_wavevectors": 4, "frequency_cm-1": 53, "speed_km_per_s": 6.1, "lifetime_ps": 24, "percent_of_heat": 1.6}, {"branch": 2, "at": "q = (1/11, 0, 1/7)", "equivalent_wavevectors": 4, "frequency_cm-1": 21, "speed_km_per_s": 3.4, "lifetime_ps": 78, "percent_of_heat": 1.5}, {"branch": 2, "at": "q = (0, 1/9, 0)", "equivalent_wavevectors": 2, "frequency_cm-1": 24, "speed_km_per_s": 3.6, "lifetime_ps": 100, "percent_of_heat": 1.5}], "heat_capacity_weighted_anharmonic_linewidth_percent_of_frequency": 1.6, "cubic_forces_at_classical_thermal_displacements_percent_of_harmonic": 21, "four_phonon_percent_of_heat_carrying_phonons_scattering": 16, "tunnelling_percent_of_conductivity": 1}, "structure": {"cell": {"a": 5.479, "b": 5.562, "c": 7.512}, "sites": [["Pd", "4a", 0, 0, 0], ["S", "8c", 0.1049, 0.1104, 0.4175]], "relaxed_in": "r²SCAN+rVV10", "starting_structure": "a measured one from the Crystallography Open Database"}, "ground_state": {"method": "r²SCAN+rVV10", "program": "dft", "energy_above_hull_meV_per_atom": 0, "magnetic_order": "none"}, "notes_on_the_results": {"notes": ["The conductivity would be 26% higher without four-phonon scattering, and 5% lower in the relaxation-time approximation.", "Our own correction for the longest sound waves, which phono3py's mesh samples poorly, gives 8% of the conductivity.", "A separate calculation of its harmonic spectrum, by frozen waves, found no imaginary mode at its own wavevectors.", "The remaining notes are on the crystal's structure and ground state.", "Learned potentials relaxed some other structures of this formula and put them higher, and DFT didn't calculate them, so one may still be lower.", "In r²SCAN+rVV10, a gap as narrow as this crystal's is often half the real one, or less."]}, "run_times": {"this_property": ["Drawing of randomly displaced supercells: 1 s on 4 vCPUs (AMD EPYC).", "r²SCAN+rVV10 single point, 122 runs: from 13 s (36 atoms, 9 k-points) to 89 s (48 atoms, 2×2×2 k-mesh) on 16 vCPUs, summing to 72 min.", "phono3py and FourPhonon, phonon Boltzmann transport with three-phonon scattering and randomly sampled four-phonon processes, after a fit of force constants to given forces (12 atoms, 693 three-phonon q-points): 2.5 min on 16 vCPUs (Intel Xeon).", "Together these used 20 vCPU-hours."]}}